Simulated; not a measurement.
{"formula": "ThCd2", "space_group": "P6/mmm", "property": "optical response and colour of a metal", "method": {"name": "r²SCAN", "program": "dft", "known_error": "In our tests on 21 metals, its reflectance near 633 nm missed the measured one by 4 percentage points in the median, but by 19 to 28 in copper, TiN and AuAl₂, and in an earlier test by 38 in VN."}, "notes": ["The spectrum is that of independent particles, without local fields or spin–orbit coupling. The free electrons' damping isn't calculated, but taken as 0.1 eV. The transitions between bands are smeared by 0.1 eV, and their lifetimes, which would smooth peaks and dips, are left out.", "A reflectance is a flat surface's at normal incidence, and the colour is that of its mirror reflection in daylight. They and ε are means over polarisations. The film is free-standing and has that mean ε, and the sunlight is AM1.5G. The sphere is far smaller than the wavelength, and a value for a range is a mean over photon energy.", "The lowest plasmon is taken as the first energy at which ε₁ rises through zero with an ε₂ under 2, or under 5 if that zero is sharp. The strongest peak of energy loss can lie far higher. Over 8 eV ε₁ often grazes zero, so the plasmon can be many eV wide, and another zero could have counted. Its energy hasn't been tested against measurement."], "values": {"unscreened_plasma_energy_of_free_electrons_eV": 5.14, "least_unscreened_plasma_energy_over_polarisations_eV": 3.45, "polarisation_of_plasmon_and_onset": "along c", "lowest_plasmon_eV": 12.66, "interband_onset_eV": null, "reflectance_percent": {"450 nm": 63, "550 nm": 75, "633 nm": 70, "650 nm": 69}, "permittivity_at_633_nm": {"ε1": -15, "ε2": 31}, "interband_ε2": {"0.5 eV": 49, "0.75 eV": 45, "1 eV": 27, "1.25 eV": 32, "1.5 eV": 37, "2 eV": 30, "3 eV": 8.6, "5 eV": 5.7}, "plasmonic_quality_−ε1/ε2_at_633_nm": 0.46, "colour_CIELAB": {"L*": 88, "a*": -5, "b*": 8, "C*": 10}, "sunlight_absorbed_by_an_opaque_piece_percent": 33, "daylight_through_a_10_nm_film_percent": 19, "width_of_hyperbolic_range_eV": 0.0, "absorption_of_a_small_sphere_in_water_um2_per_um3": {"400 to 700 nm": 17, "700 to 1350 nm": 3.7}, "mean_interband_ε2_from_800_to_2500_nm": 37}, "structure": {"cell": {"a": 5.071, "c": 3.422}, "sites": [["Th", "1a", 0, 0, 0], ["Cd", "2d", "1/3", "2/3", 0.5]], "relaxed_in": "r²SCAN", "starting_structure": "a calculated one from the Materials Project"}, "ground_state": {"method": "r²SCAN", "program": "dft", "energy_above_hull_meV_per_atom": 0, "magnetic_order": "none"}, "notes_on_the_results": {"notes": ["The free electrons' plasma energy is 5.14 eV (3.4 across c and 7.4 along c). The plasmon is given for light polarised along c, where the crystal conducts best. With the transitions between bands, the lowest plasmon lies at 12.66 eV, where that polarisation's ε₁ rises through zero and ε₂, with the free electrons' part, is 0.43.", "Up to 8 eV, the mean ε₂ of the transitions between bands has local peaks of 53 at 0.6 eV, 40 at 1.6 eV and 6.6 at 6.5 eV. For light polarised along c, the ε₂ of the transitions between bands is already over 1 at 0.3 eV, the lowest energy that is looked at, so no onset is given. A clear window, in which it stays under 1 just above the plasmon, is looked for only where the plasmon lies under 5 eV.", "At 633 nm, depending on the polarisation, it reflects 67% across c and 75% along c, a contrast of 8 points.", "The absorption of a small sphere of it in water has no strong, clear peak between 0.5 and 5 eV, but rises to 85 μm² per μm³ by 5 eV. The sphere's plasmon needs ε₁ near −3.5 and a small ε₂.", "From 1.02 eV to 1.63 eV, ε₁ is negative for one polarisation and positive for another, and that is the widest of several such stretches. But to count as hyperbolic it has to be larger in size than ε₂ in both, and no such range is 0.05 eV wide. Within that stretch it comes nearest at 1.36 eV, where ε is 13 + 32i across c and −20 + 40i along c."]}, "run_times": {"this_property": ["r²SCAN single point with independent-particle optics (3 atoms, 1,053 k-points, 34 empty bands): 18 min on 4 vCPUs (Intel Xeon)."]}}